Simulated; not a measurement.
{"material": "GaAs₀.₅Sb₀.₅/CdS₀.₈₇₅Se₀.₁₂₅ on InP(110)", "family": "junctions between semiconductors of different families", "design": {"substrate": "InP", "face": "110", "first": "GaAs0.5Sb0.5", "second": "CdS0.875Se0.125"}, "junction": "GaAs₀.₅Sb₀.₅/CdS₀.₈₇₅Se₀.₁₂₅ on InP(110)", "substrate": "InP", "face": "110", "method": "VASP. Each layer is strained to the substrate's lattice and relaxed in r²SCAN+rVV10. Its band edges are HSE06's, plus the shift that spin–orbit coupling gives the valence edge in r²SCAN. A superlattice of the two, relaxed in r²SCAN, lines them up. An alloy's conduction edge is the centre of its lowest unfolded valley. Its valence edge comes from the centre of its cell's three top levels, split again by the standard three-band formula, with its parents' calculated splitting under this strain and the cell's own strength of spin–orbit coupling.", "check_against_measurements": {"summary": "Against 14 measured junctions between families, the barrier for holes missed by 0.38 eV on average and by up to 0.75. Ten have germanium or its tin alloy as one side, six of them from one laboratory, and all ten steps came out too large in size. Only two join a III–V to a II–VI, and both came out about 0.2 eV too small. The other two, with silicon and copper chloride, came out 0.6 eV too small, and silicon-rich layers were left out of these rules after that was seen. Ten were measured on (001), where the offset depends on the interface's make-up, and all were calculated on (110). Barriers for electrons missed by 0.34 on average, their changes were no better than predicting none, and the gaps weren't scored.", "properties": {"barrier for holes": {"bar": "missed, with values 0.38 eV off on average against a bar of 0.34, though its error in a change is 0.17 where predicting no change has 0.49", "least_change_taken_as_resolved": "0.65 eV"}}, "failed": {"barrier for electrons": "an error in a change of 0.34 eV, against a bar of 0.17 and 0.33 for predicting no change"}}, "limits": "The atoms are at rest and the interfaces abrupt. Each layer is taken as coherent and uniform, whether or not it could be grown so. This method's gaps are mostly too small, by up to about 0.3 eV in cubic III–V compounds, 0.5 in cubic II–VI ones and 0.9 in ZnO, so it can close a narrow gap that is really open. Real interfaces between families mix and dope each other, which is left out. Against the centre of the top levels in cells of 256 atoms, in r²SCAN without spin–orbit coupling, an alloy's valence edge was mostly within 0.04 eV, but up to 0.12 too low in alloys of very unlike anions, whose highest, partly localised level lay up to 0.18 above it. The small cell also mixes the valleys, so the conduction edge can lie 0.3 eV above the cell's lowest level, and is then uncertain by about 0.1.", "definition": "A barrier is the step in energy that a carrier meets in passing from the first layer into the second, as the mean of the superlattice's two interfaces. For electrons it is the second layer's conduction edge less the first's, and for holes the first layer's valence edge less the second's.", "barriers_eV": {"HSE06": {"electrons": -0.45, "holes": 1.562}, "HSE06 with spin–orbit coupling": {"electrons": -0.45, "holes": 1.695}}, "alignment_as_calculated": "of type II, with electrons in the second layer and holes in the first, whose edges lie 0.28 eV apart (within the method's error of touching), though its smaller barrier is near enough to zero for the method's error to change the type", "first_layer": {"material": "GaAs0.5Sb0.5", "cell": "one special quasirandom structure of 32 atoms", "unstrained_a_by_Vegards_law_A": 5.88, "mean_strain_in_plane_percent": 0.09, "strain_along_growth_axis_percent": -0.0, "mean_tensile_stress_in_plane_GPa": 0.2, "mean_bond_lengths_A": {"Ga–As": 2.476, "Ga–Sb": 2.624}, "band_gap_eV": {"HSE06": 0.896, "HSE06 with spin–orbit coupling": 0.726}, "HSE06_valleys_above_conduction_edge_eV": {"Γ": [0.0], "L": [0.33, 0.33, 0.34, 0.34], "Δ": [0.74, 0.74, 0.68], "X": [0.87, 0.87, 0.8]}, "splitting_of_top_two_valence_bands_from_its_parents_under_this_strain_eV": 0.006, "small_cells_own_highest_level_above_the_valence_edge_eV": 0.041, "structure_before_relaxing": {"cell_A": [[8.323, 0.0, 0.0], [0.0, 11.77, 0.0], [0.0, 0.0, 8.311]], "symbols": ["Ga", "As", "Ga", "As", "Ga", "As", "Ga", "As", "Ga", "Sb", "Ga", "As", "Ga", "As", "Ga", "Sb", "Ga", "Sb", "Ga", "As", "Ga", "As", "Ga", "Sb", "Ga", "Sb", "Ga", "Sb", "Ga", "Sb", "Ga", "Sb"], "positions_A": [[0.0, 0.0, 1.039], [0.0, 1.471, 3.117], [2.081, 2.942, 3.117], [2.081, 4.414, 1.039], [0.0, 0.0, 5.195], [0.0, 1.471, 7.272], [2.081, 2.942, 7.272], [2.081, 4.414, 5.195], [0.0, 5.885, 1.039], [0.0, 7.356, 3.117], [2.081, 8.828, 3.117], [2.081, 10.299, 1.039], [0.0, 5.885, 5.195], [0.0, 7.356, 7.272], [2.081, 8.828, 7.272], [2.081, 10.299, 5.195], [4.161, 0.0, 1.039], [4.161, 1.471, 3.117], [6.242, 2.942, 3.117], [6.242, 4.414, 1.039], [4.161, 0.0, 5.195], [4.161, 1.471, 7.272], [6.242, 2.942, 7.272], [6.242, 4.414, 5.195], [4.161, 5.885, 1.039], [4.161, 7.356, 3.117], [6.242, 8.828, 3.117], [6.242, 10.299, 1.039], [4.161, 5.885, 5.195], [4.161, 7.356, 7.272], [6.242, 8.828, 7.272], [6.242, 10.299, 5.195]]}, "structure_after_relaxing": {"cell_A": [[8.323, 0.0, 0.0], [0.0, 11.77, 0.0], [0.0, 0.0, 8.315]], "symbols": ["Ga", "As", "Ga", "As", "Ga", "As", "Ga", "As", "Ga", "Sb", "Ga", "As", "Ga", "As", "Ga", "Sb", "Ga", "Sb", "Ga", "As", "Ga", "As", "Ga", "Sb", "Ga", "Sb", "Ga", "Sb", "Ga", "Sb", "Ga", "Sb"], "positions_A": [[0.095, 0.101, 1.031], [0.037, 1.527, 3.082], [1.983, 3.034, 3.115], [2.052, 4.362, 1.012], [0.006, 0.204, 5.196], [0.027, 1.524, 7.305], [2.071, 2.942, 7.286], [2.04, 4.358, 5.229], [0.008, 5.783, 0.944], [0.034, 7.314, 3.094], [2.076, 8.941, 3.001], [2.042, 10.357, 0.996], [0.107, 5.882, 5.305], [0.043, 7.298, 7.315], [1.976, 8.827, 7.38], [2.051, 10.351, 5.225], [4.053, 0.001, 0.933], [4.139, 1.516, 3.092], [6.353, 2.942, 3.007], [6.277, 4.359, 1.002], [4.162, 0.106, 5.318], [4.129, 1.527, 7.318], [6.245, 2.85, 7.374], [6.268, 4.37, 5.22], [4.162, 5.681, 1.033], [4.121, 7.307, 3.083], [6.238, 8.827, 3.123], [6.267, 10.342, 1.006], [4.041, 5.778, 5.197], [4.133, 7.306, 7.305], [6.359, 8.714, 7.281], [6.277, 10.349, 5.238]]}}, "second_layer": {"material": "CdS0.875Se0.125", "cell": "one special quasirandom structure of 32 atoms", "unstrained_a_by_Vegards_law_A": 5.894, "mean_strain_in_plane_percent": -0.15, "strain_along_growth_axis_percent": 0.15, "mean_tensile_stress_in_plane_GPa": -0.1, "mean_bond_lengths_A": {"Cd–S": 2.54, "Cd–Se": 2.627}, "band_gap_eV": {"HSE06": 2.007, "HSE06 with spin–orbit coupling": 1.971}, "HSE06_valleys_above_conduction_edge_eV": {"Γ": [0.0], "L": [1.95, 1.95, 1.93, 1.93], "X": [2.35, 2.36, 2.34], "Δ": [2.44, 2.46, 2.43]}, "splitting_of_top_two_valence_bands_from_its_parents_under_this_strain_eV": 0.008, "small_cells_own_highest_level_above_the_valence_edge_eV": 0.006, "structure_before_relaxing": {"cell_A": [[8.323, 0.0, 0.0], [0.0, 11.77, 0.0], [0.0, 0.0, 8.343]], "symbols": ["Cd", "S", "Cd", "S", "Cd", "S", "Cd", "S", "Cd", "S", "Cd", "S", "Cd", "S", "Cd", "S", "Cd", "S", "Cd", "S", "Cd", "Se", "Cd", "S", "Cd", "S", "Cd", "S", "Cd", "S", "Cd", "Se"], "positions_A": [[0.0, 0.0, 1.043], [0.0, 1.471, 3.129], [2.081, 2.942, 3.129], [2.081, 4.414, 1.043], [0.0, 0.0, 5.214], [0.0, 1.471, 7.3], [2.081, 2.942, 7.3], [2.081, 4.414, 5.214], [0.0, 5.885, 1.043], [0.0, 7.356, 3.129], [2.081, 8.828, 3.129], [2.081, 10.299, 1.043], [0.0, 5.885, 5.214], [0.0, 7.356, 7.3], [2.081, 8.828, 7.3], [2.081, 10.299, 5.214], [4.161, 0.0, 1.043], [4.161, 1.471, 3.129], [6.242, 2.942, 3.129], [6.242, 4.414, 1.043], [4.161, 0.0, 5.214], [4.161, 1.471, 7.3], [6.242, 2.942, 7.3], [6.242, 4.414, 5.214], [4.161, 5.885, 1.043], [4.161, 7.356, 3.129], [6.242, 8.828, 3.129], [6.242, 10.299, 1.043], [4.161, 5.885, 5.214], [4.161, 7.356, 7.3], [6.242, 8.828, 7.3], [6.242, 10.299, 5.214]]}, "structure_after_relaxing": {"cell_A": [[8.323, 0.0, 0.0], [0.0, 11.77, 0.0], [0.0, 0.0, 8.348]], "symbols": ["Cd", "S", "Cd", "S", "Cd", "S", "Cd", "S", "Cd", "S", "Cd", "S", "Cd", "S", "Cd", "S", "Cd", "S", "Cd", "S", "Cd", "Se", "Cd", "S", "Cd", "S", "Cd", "S", "Cd", "S", "Cd", "Se"], "positions_A": [[0.003, 0.002, 1.047], [0.008, 1.49, 3.116], [2.078, 2.963, 3.126], [2.073, 4.432, 1.058], [0.059, 0.059, 5.215], [0.008, 1.483, 7.319], [2.022, 3.019, 7.308], [2.073, 4.435, 5.203], [0.005, 5.887, 1.048], [0.014, 7.334, 3.123], [2.076, 8.811, 3.128], [2.066, 10.277, 1.052], [-0.001, 5.902, 5.213], [0.014, 7.337, 7.312], [2.081, 8.825, 7.307], [2.065, 10.27, 5.21], [4.159, -0.055, 1.103], [4.154, 1.497, 3.114], [6.245, 2.949, 3.131], [6.25, 4.43, 1.057], [4.101, 0.002, 5.156], [4.154, 1.488, 7.319], [6.301, 3.005, 7.303], [6.25, 4.432, 5.203], [4.157, 5.872, 1.043], [4.146, 7.332, 3.123], [6.246, 8.755, 3.072], [6.257, 10.283, 1.052], [4.162, 5.887, 5.218], [4.147, 7.334, 7.312], [6.241, 8.769, 7.364], [6.257, 10.277, 5.21]]}}, "superlattice_before_relaxing": {"cell_A": [[8.323, 0.0, 0.0], [0.0, 11.77, 0.0], [0.0, 0.0, 33.326]], "symbols": ["Ga", "As", "Ga", "As", "Ga", "As", "Ga", "As", "Ga", "Sb", "Ga", "As", "Ga", "As", "Ga", "Sb", "Ga", "Sb", "Ga", "As", "Ga", "As", "Ga", "Sb", "Ga", "Sb", "Ga", "Sb", "Ga", "Sb", "Ga", "Sb", "Ga", "As", "Ga", "As", "Ga", "As", "Ga", "As", "Ga", "Sb", "Ga", "As", "Ga", "As", "Ga", "Sb", "Ga", "Sb", "Ga", "As", "Ga", "As", "Ga", "Sb", "Ga", "Sb", "Ga", "Sb", "Ga", "Sb", "Ga", "Sb", "Cd", "S", "Cd", "S", "Cd", "S", "Cd", "S", "Cd", "S", "Cd", "S", "Cd", "S", "Cd", "S", "Cd", "S", "Cd", "S", "Cd", "Se", "Cd", "S", "Cd", "S", "Cd", "S", "Cd", "S", "Cd", "Se", "Cd", "S", "Cd", "S", "Cd", "S", "Cd", "S", "Cd", "S", "Cd", "S", "Cd", "S", "Cd", "S", "Cd", "S", "Cd", "S", "Cd", "Se", "Cd", "S", "Cd", "S", "Cd", "S", "Cd", "S", "Cd", "Se"], "positions_A": [[0.095, 0.101, 1.031], [0.037, 1.527, 3.082], [1.983, 3.034, 3.115], [2.052, 4.362, 1.012], [0.006, 0.204, 5.196], [0.027, 1.524, 7.305], [2.071, 2.942, 7.286], [2.04, 4.358, 5.229], [0.008, 5.783, 0.944], [0.034, 7.314, 3.094], [2.076, 8.941, 3.001], [2.042, 10.357, 0.996], [0.107, 5.882, 5.305], [0.043, 7.298, 7.315], [1.976, 8.827, 7.38], [2.051, 10.351, 5.225], [4.053, 0.001, 0.933], [4.139, 1.516, 3.092], [6.353, 2.942, 3.007], [6.277, 4.359, 1.002], [4.162, 0.106, 5.318], [4.129, 1.527, 7.318], [6.245, 2.85, 7.374], [6.268, 4.37, 5.22], [4.162, 5.681, 1.033], [4.121, 7.307, 3.083], [6.238, 8.827, 3.123], [6.267, 10.342, 1.006], [4.041, 5.778, 5.197], [4.133, 7.306, 7.305], [6.359, 8.714, 7.281], [6.277, 10.349, 5.238], [0.095, 0.101, 9.346], [0.037, 1.527, 11.397], [1.983, 3.034, 11.43], [2.052, 4.362, 9.328], [0.006, 0.204, 13.512], [0.027, 1.524, 15.62], [2.071, 2.942, 15.601], [2.04, 4.358, 13.545], [0.008, 5.783, 9.26], [0.034, 7.314, 11.409], [2.076, 8.941, 11.317], [2.042, 10.357, 9.311], [0.107, 5.882, 13.621], [0.043, 7.298, 15.631], [1.976, 8.827, 15.695], [2.051, 10.351, 13.541], [4.053, 0.001, 9.248], [4.139, 1.516, 11.408], [6.353, 2.942, 11.323], [6.277, 4.359, 9.318], [4.162, 0.106, 13.633], [4.129, 1.527, 15.633], [6.245, 2.85, 15.689], [6.268, 4.37, 13.535], [4.162, 5.681, 9.348], [4.121, 7.307, 11.398], [6.238, 8.827, 11.438], [6.267, 10.342, 9.321], [4.041, 5.778, 13.512], [4.133, 7.306, 15.62], [6.359, 8.714, 15.596], [6.277, 10.349, 13.553], [0.003, 0.002, 17.677], [0.008, 1.49, 19.747], [2.078, 2.963, 19.756], [2.073, 4.432, 17.689], [0.059, 0.059, 21.846], [0.008, 1.483, 23.95], [2.022, 3.019, 23.939], [2.073, 4.435, 21.833], [0.005, 5.887, 17.679], [0.014, 7.334, 19.754], [2.076, 8.811, 19.759], [2.066, 10.277, 17.682], [8.322, 5.902, 21.844], [0.014, 7.337, 23.943], [2.081, 8.825, 23.938], [2.065, 10.27, 21.841], [4.159, 11.715, 17.734], [4.154, 1.497, 19.745], [6.245, 2.949, 19.761], [6.25, 4.43, 17.688], [4.101, 0.002, 21.787], [4.154, 1.488, 23.949], [6.301, 3.005, 23.934], [6.25, 4.432, 21.833], [4.157, 5.872, 17.674], [4.146, 7.332, 19.753], [6.246, 8.755, 19.702], [6.257, 10.283, 17.683], [4.162, 5.887, 21.849], [4.147, 7.334, 23.943], [6.241, 8.769, 23.995], [6.257, 10.277, 21.841], [0.003, 0.002, 26.025], [0.008, 1.49, 28.095], [2.078, 2.963, 28.104], [2.073, 4.432, 26.036], [0.059, 0.059, 30.193], [0.008, 1.483, 32.297], [2.022, 3.019, 32.286], [2.073, 4.435, 30.181], [0.005, 5.887, 26.026], [0.014, 7.334, 28.101], [2.076, 8.811, 28.106], [2.066, 10.277, 26.03], [8.322, 5.902, 30.191], [0.014, 7.337, 32.291], [2.081, 8.825, 32.286], [2.065, 10.27, 30.188], [4.159, 11.715, 26.081], [4.154, 1.497, 28.093], [6.245, 2.949, 28.109], [6.25, 4.43, 26.036], [4.101, 0.002, 30.135], [4.154, 1.488, 32.297], [6.301, 3.005, 32.281], [6.25, 4.432, 30.181], [4.157, 5.872, 26.021], [4.146, 7.332, 28.101], [6.246, 8.755, 28.05], [6.257, 10.283, 26.03], [4.162, 5.887, 30.196], [4.147, 7.334, 32.291], [6.241, 8.769, 32.342], [6.257, 10.277, 30.189]]}, "superlattice_after_relaxing": {"cell_A": [[8.323, 0.0, 0.0], [0.0, 11.77, 0.0], [0.0, 0.0, 33.326]], "symbols": ["Ga", "As", "Ga", "As", "Ga", "As", "Ga", "As", "Ga", "Sb", "Ga", "As", "Ga", "As", "Ga", "Sb", "Ga", "Sb", "Ga", "As", "Ga", "As", "Ga", "Sb", "Ga", "Sb", "Ga", "Sb", "Ga", "Sb", "Ga", "Sb", "Ga", "As", "Ga", "As", "Ga", "As", "Ga", "As", "Ga", "Sb", "Ga", "As", "Ga", "As", "Ga", "Sb", "Ga", "Sb", "Ga", "As", "Ga", "As", "Ga", "Sb", "Ga", "Sb", "Ga", "Sb", "Ga", "Sb", "Ga", "Sb", "Cd", "S", "Cd", "S", "Cd", "S", "Cd", "S", "Cd", "S", "Cd", "S", "Cd", "S", "Cd", "S", "Cd", "S", "Cd", "S", "Cd", "Se", "Cd", "S", "Cd", "S", "Cd", "S", "Cd", "S", "Cd", "Se", "Cd", "S", "Cd", "S", "Cd", "S", "Cd", "S", "Cd", "S", "Cd", "S", "Cd", "S", "Cd", "S", "Cd", "S", "Cd", "S", "Cd", "Se", "Cd", "S", "Cd", "S", "Cd", "S", "Cd", "S", "Cd", "Se"], "positions_A": [[0.081, 0.199, 1.094], [0.032, 1.741, 3.064], [1.99, 3.247, 3.156], [2.059, 4.578, 1.095], [0.003, 0.424, 5.189], [0.023, 1.738, 7.3], [2.071, 3.151, 7.321], [2.04, 4.559, 5.266], [0.007, 5.933, 1.009], [0.035, 7.538, 3.104], [2.075, 9.162, 3.035], [2.048, 10.504, 1.007], [0.109, 6.085, 5.304], [0.045, 7.509, 7.316], [1.978, 9.04, 7.399], [2.048, 10.571, 5.252], [4.068, 0.088, 1.05], [4.144, 1.732, 3.102], [6.348, 3.171, 3.008], [6.268, 4.579, 1.01], [4.161, 0.321, 5.329], [4.131, 1.738, 7.328], [6.244, 3.067, 7.391], [6.269, 4.576, 5.233], [4.157, 5.894, 0.989], [4.123, 7.536, 3.041], [6.242, 9.044, 3.176], [6.263, 10.455, 1.009], [4.04, 5.98, 5.155], [4.133, 7.516, 7.273], [6.361, 8.925, 7.32], [6.278, 10.568, 5.282], [0.086, 0.308, 9.33], [0.039, 1.747, 11.364], [1.987, 3.252, 11.448], [2.052, 4.581, 9.348], [0.005, 0.42, 13.453], [0.011, 1.673, 15.556], [2.073, 3.04, 15.545], [2.035, 4.576, 13.575], [0.006, 5.995, 9.262], [0.039, 7.521, 11.411], [2.078, 9.152, 11.343], [2.04, 10.568, 9.333], [0.103, 6.119, 13.637], [0.026, 7.51, 15.648], [1.998, 8.947, 15.667], [2.05, 10.566, 13.57], [4.055, 0.209, 9.253], [4.139, 1.733, 11.399], [6.352, 3.161, 11.342], [6.275, 4.577, 9.333], [4.162, 0.318, 13.609], [4.147, 1.682, 15.62], [6.244, 2.989, 15.637], [6.27, 4.601, 13.556], [4.16, 5.901, 9.33], [4.115, 7.509, 11.399], [6.236, 9.018, 11.502], [6.262, 10.539, 9.376], [4.041, 5.997, 13.53], [4.155, 7.477, 15.664], [6.345, 8.921, 15.645], [6.279, 10.571, 13.606], [0.006, -0.028, 17.548], [0.012, 1.264, 19.764], [2.074, 2.732, 19.709], [2.054, 4.204, 17.592], [0.059, -0.168, 21.86], [0.01, 1.26, 23.958], [2.023, 2.8, 23.897], [2.07, 4.214, 21.786], [0.0, 5.763, 17.586], [0.012, 7.117, 19.744], [2.074, 8.6, 19.715], [2.057, 10.172, 17.667], [8.322, 5.693, 21.842], [0.015, 7.117, 23.943], [2.08, 8.613, 23.919], [2.063, 10.044, 21.814], [4.157, 11.69, 17.549], [4.15, 1.273, 19.73], [6.248, 2.702, 19.77], [6.272, 4.187, 17.661], [4.099, -0.222, 21.773], [4.153, 1.266, 23.933], [6.301, 2.78, 23.912], [6.251, 4.217, 21.816], [4.165, 5.669, 17.721], [4.146, 7.121, 19.817], [6.243, 8.546, 19.635], [6.268, 10.162, 17.635], [4.159, 5.667, 21.9], [4.145, 7.12, 23.976], [6.242, 8.556, 23.948], [6.256, 10.055, 21.79], [0.005, -0.209, 26.045], [0.007, 1.248, 28.139], [2.075, 2.722, 28.077], [2.071, 4.197, 26.012], [0.059, -0.163, 30.267], [0.034, 1.354, 32.36], [2.024, 2.978, 32.377], [2.071, 4.209, 30.143], [0.007, 5.666, 26.03], [0.013, 7.121, 28.103], [2.073, 8.602, 28.088], [2.065, 10.063, 26.013], [8.327, 5.671, 30.185], [0.046, 7.127, 32.314], [2.077, 8.746, 32.385], [2.064, 10.049, 30.179], [4.158, 11.502, 26.073], [4.156, 1.263, 28.1], [6.249, 2.714, 28.082], [6.252, 4.202, 26.018], [4.103, -0.224, 30.156], [4.135, 1.371, 32.277], [6.308, 2.915, 32.338], [6.25, 4.216, 30.139], [4.155, 5.643, 26.044], [4.147, 7.123, 28.11], [6.246, 8.547, 27.991], [6.257, 10.075, 25.981], [4.156, 5.654, 30.187], [4.115, 7.116, 32.309], [6.243, 8.575, 32.334], [6.259, 10.052, 30.139]]}, "run_times": ["r²SCAN+rVV10 relaxation of a strained layer in VASP, 2 runs (32 atoms): 1,357 to 2,269 s each on 16 vCPUs (AMD EPYC).", "r²SCAN and HSE06 levels of a strained layer in VASP, 2 runs (32 atoms): 2,403 to 2,512 s each on 16 vCPUs (AMD EPYC).", "r²SCAN levels of a strained layer, without and with spin–orbit coupling, in VASP, 2 runs (32 atoms): 612 to 965 s each on 16 vCPUs (AMD EPYC, Intel Xeon).", "r²SCAN relaxation of the superlattice in VASP (128 atoms): 4,901 s on 60 vCPUs (AMD EPYC)."]}